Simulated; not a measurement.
{"formula": "Fe10ZnAl5", "space_group": "I422", "property": "orbital make-up of the electronic states", "method": {"name": "r²SCAN, with Löwdin's projections of the states", "program": "our DFT code", "known_error": "In our tests on 61 crystals, our DFT code and VASP agreed within 0.05 eV on a centre and 1 point on a share nine times in ten, but another choice of orbitals often changes a share by 10 to 60% of itself, and typically moves a centre by 0.1 eV, or by 0.3 for an early metal's d and 0.7 for a metal's p."}, "notes": ["Our DFT code projects the states on free atoms' orbitals, made orthogonal by Löwdin's method, and our own script averages over energy, so counts and shares are approximate.", "A shell's centre is the mean energy of the middle 80% of its filled states, over all its element's atoms, and its marks are the means around their 10% and 90% points. Its count includes its share of the bonds, so a formally empty shell has one too.", "In our tests against measurement (in arXiv:1505.05245 and arXiv:2007.11150), r²SCAN put the d states of Zn and Cd 1.6 to 3.2 eV too high.", "Energies are from the Fermi level, and states are counted down to −12 eV, or −17 for Zn 3d and Al 3p. A shell may have gaps between its marks, so its centre is a mean and needn't be a level. Weight in a distant band can pull a mark far out, and the centre too.", "Densities of states are of both spins, and are converged to about 5%, except beside narrow peaks and in dips. Those at the Fermi level are averaged over about 0.1 eV, so beside a steep edge they take in its tail.", "The rest of the states lies in shells that aren't named, such as most elements' outer s, or in no orbital, as between the atoms. Most metals' empty p shells aren't projected on, so their neighbours' counts and shares take in part of that weight.", "The remaining notes are on the crystal's structure and ground state.", "r²SCAN puts the magnetic metals Cr, Fe and Co too low in energy beside many of their compounds, so one that has been made can seem unstable, most of all where that element is among its competing phases.", "r²SCAN can give a metal moments that are too large, or that the real one lacks, and can choose the wrong order."], "caution": "The crystal's structure or ground state is in some doubt; see the notes after the results.", "values": {"filled_shells": {"Fe 3d": {"electrons_per_atom": 6.8, "centre_eV": -2.68, "lower_mark_eV": -4.5, "upper_mark_eV": -0.8}, "Zn 3d": {"electrons_per_atom": 9.9, "centre_eV": -7.79, "lower_mark_eV": -8.1, "upper_mark_eV": -7.3}, "Al 3p": {"electrons_per_atom": 2.7, "centre_eV": -3.64, "lower_mark_eV": -7.2, "upper_mark_eV": -0.9}}, "states_at_the_fermi_level_per_eV_per_atom": 0.33, "mean_states_per_eV_per_atom_in_ranges_from_the_fermi_level": {"−1.5 to 0 eV": 0.8, "−0.3 to 0 eV": 0.44, "0 to 0.3 eV": 0.46, "0 to 1.5 eV": 0.67}, "shares_at_the_fermi_level_percent": {"Fe 3d": 75, "Al 3p": 16, "the rest": 9}, "states_at_the_fermi_level_per_eV_per_atom_of_its_element": {"Fe 3d": 0.39, "Zn 3d": 0.008, "Al 3p": 0.17}}, "structure": {"cell": {"a": 9.334, "c": 4.652}, "sites": [["Fe", "4c", 0, 0.5, 0], ["Fe", "16k", 0.071, 0.2384, 0.2491], ["Zn", "2a", 0, 0, 0], ["Al", "2b", 0, 0, 0.5], ["Al", "8j", 0.1724, 0.6724, 0.25]], "relaxed_in": "r²SCAN", "starting_structure": "a calculated one from the Alexandria database"}, "ground_state": {"method": "r²SCAN", "program": "our DFT code", "energy_above_hull_meV_per_atom": 148, "magnetic_order": "antiferromagnetic", "kind_of_order_is_decided_in_this_method": false}, "notes_on_the_results": {"notes": ["Within 1.5 eV of the Fermi level the density of states, per eV and atom and averaged over about 0.1 eV, is highest (1.10) at the upper end of that range. Within 1.5 eV of the Fermi level it is lowest (0.32) at −0.05 eV.", "The remaining notes are on the crystal's structure and ground state.", "The magnetic order is undecided, since the lowest states are too close to rank with confidence.", "In its magnetic order, a distortion strains the crystal by up to 0.5% and shifts atoms by up to 0.02 Å, which is averaged out in the structure that is given."]}, "run_times": {"this_property": ["Our DFT code, r²SCAN single point with density of states (32 atoms, 192 k-points, 1,125-point k-mesh for the density of states, spin-polarised): 23 min on 16 vCPUs (Intel Xeon)."]}}